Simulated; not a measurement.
{"material": "bilayer PdCl₂", "family": "bilayers of layered halides, oxides and other crystals", "design": {"layer": "PdCl2"}, "joint": "bilayer PdCl₂", "method": "Two layers in vacuum, at 0 K, with their atoms and lattice relaxed in r²SCAN+rVV10 (PAW, 500 eV, and 700 eV for the lattice). They are also pressed up to 1.2 Å closer and relaxed again, and the lower minimum is kept. Stiffnesses are those between the layers' centres of mass, with each plane of atoms free to move as a whole, and that for shear is the mean of two directions. The parted layers keep the joint's lattice. Where a crystal has two unlike gaps that alternate, only one is calculated. Band gaps are found on a k-mesh, where any spin–orbit shift is r²SCAN's, and any shift to HSE06 is interpolated from a mesh that may be coarser. Energies and forces have no spin–orbit coupling or dipole correction. No other stacking, magnetic order or charge-density wave is sought.", "check_against_measurements": {"summary": "The gap was compared with those of 43 bulk crystals (Crystallography Open Database), 36 of them with halogens outermost. On the 40 that gave a value it was 0.02 Å too wide on average, and 0.11 Å off in a change between two of them, against 1.0 Å for predicting none. Only three had gaps under 2 Å, which came out about 0.16 Å too narrow, and without them the error is 0.09 Å against 0.46. All but one had at most 8 atoms in a layer's cell, as only half of the list does. The comparison leaves out hydroxides, which are unchecked, and five layers with pnictogens outermost that had been compared earlier, one of which was 1.1 Å wider than its bulk crystal. The stiffnesses were compared with 13 crystals' each, nearly all from a bulk crystal's elastic constants or vibrations, which needn't be a bilayer's. A change in the shear stiffness was off by a factor of 2.3, against 2.7 for predicting none, and one in the normal stiffness by a factor of 2.6, which is no better than predicting none. Without that same pnictogen the factors are 1.5 and 1.9. The work of separation is unchecked.", "properties": {"gap between the layers": {"bar": "met", "least_change_taken_as_resolved": "0.35 Å"}}, "failed": {"normal stiffness": "an error in a change of 0.96 in the logarithm, against a bar of 0.25 and 0.88 for predicting no change"}}, "start": "The layers began as they lie in a library's structure of the crystal, in space group 14, which a learned potential had relaxed. Their gap began at 3.18 Å. Once relaxed, they were pressed 1.2 Å closer and relaxed again, which led to the same energy, within 0.002 J/m².", "spins": "The calculation has no spin polarisation, since parallel spins didn't lower the energy of one layer, as it began, by over 5 meV a cell.", "k_mesh": [14, 9], "values": {"normal_stiffness_GPa_per_nm": 53.5, "breathing_mode_per_cm": 35.4, "breathing_mode_share_of_rigid_motion": 1.0, "shear_stiffness_GPa_per_nm": 24.4, "shear_modes_per_cm": [23.5, 24.2], "gap_between_outermost_nuclei_angstrom": 2.593, "nearest_atoms": "Cl–Cl", "nearest_distance_angstrom": 3.57, "work_of_separation_J_per_m2": 0.26, "rigid_pull_angstrom_and_J_per_m2": [[-0.3565, 0.0515], [-0.1765, 0.0105], [0.0035, 0.0], [0.1835, 0.008], [0.3635, 0.0261], [0.5435, 0.049], [0.7235, 0.073], [0.9035, 0.0962], [1.0835, 0.1175]], "one_layer_as_it_lies_in_the_joint": {"method": "HSE06 plus r²SCAN's spin–orbit shift", "band_gap_eV": 2.52}, "bilayer": {"method": "HSE06 plus r²SCAN's spin–orbit shift", "band_gap_eV": 2.32}}, "structure_before_relaxing": {"lattice_angstrom": [[4.347, 0.0, 0.0], [0.0, 6.436, 0.0], [0.0, 0.0, 22.68]], "symbols": ["Pd", "Pd", "Cl", "Cl", "Cl", "Cl", "Pd", "Pd", "Cl", "Cl", "Cl", "Cl"], "positions_angstrom": [[2.174, 0.0, 8.471], [0.0, 3.218, 8.471], [1.144, 1.646, 7.19], [3.318, 1.572, 9.752], [3.203, 4.789, 9.752], [1.029, 4.864, 7.19], [2.174, 1.669, 14.209], [0.0, 4.887, 14.209], [1.144, 3.315, 12.928], [3.318, 3.24, 15.49], [3.203, 0.022, 15.49], [1.029, 0.097, 12.928]], "layer": [0, 0, 0, 0, 0, 0, 1, 1, 1, 1, 1, 1]}, "structure": {"lattice_angstrom": [[3.795, 0.0, 0.0], [0.0, 6.4436, 0.0], [0.0, 0.0, 22.68]], "symbols": ["Pd", "Pd", "Cl", "Cl", "Cl", "Cl", "Pd", "Pd", "Cl", "Cl", "Cl", "Cl"], "positions_angstrom": [[1.896, 0.037, 8.679], [0.002, 3.259, 8.679], [0.97, 1.66, 7.312], [2.866, 1.634, 10.042], [2.826, 4.855, 10.042], [0.927, 4.881, 7.312], [1.899, 1.634, 13.997], [-0.002, 4.856, 13.997], [0.968, 3.259, 12.635], [2.868, 3.233, 15.365], [2.825, 0.011, 15.365], [0.929, 0.037, 12.635]], "layer": [0, 0, 0, 0, 0, 0, 1, 1, 1, 1, 1, 1]}, "run_times": ["r²SCAN+rVV10 single points (6 atoms): 14 s on 4 vCPUs (AMD EPYC).", "r²SCAN+rVV10 single points (6 atoms): 19 s on 16 vCPUs (Intel Xeon).", "r²SCAN+rVV10 relaxation of the lattice in the DFT code, 2 runs (12 atoms): 148 to 314 s each on 16 vCPUs (AMD EPYC).", "r²SCAN+rVV10 relaxation (12 atoms): 10 s on 16 vCPUs (AMD EPYC).", "r²SCAN+rVV10 relaxation, 2 runs (6 atoms): 62 s each on 4 vCPUs (AMD EPYC).", "r²SCAN+rVV10 single points, 6 runs (12 atoms): 57 to 135 s each on 16 vCPUs (AMD EPYC).", "r²SCAN+rVV10 band edges, 4 runs (6 to 12 atoms): 8 to 18 s each on 16 vCPUs (AMD EPYC).", "r²SCAN spin–orbit band edges, 2 runs (6 to 12 atoms): 38 to 87 s each on 16 vCPUs (AMD EPYC).", "HSE06 band edges, 2 runs (6 to 12 atoms): 71 to 237 s each on 16 vCPUs (AMD EPYC, Intel Xeon)."]}